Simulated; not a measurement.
{"formula": "Tl3CuNb2Se12", "space_group": "P2_1/c", "property": "formation and cohesive energy", "units": {"formation energy": "eV per atom", "cohesive energy": "eV per atom"}, "notes": ["The measured volume is a single paper's, mostly at room temperature, and other papers' can differ from it by 1 or 2%.", "These energies are for 0 K, without zero-point motion, and without spin–orbit coupling unless their method names it.", "The starting structure is a measured one from the Crystallography Open Database, with 72 atoms in the primitive cell.", "A method without structure_from relaxed the crystal itself. Its time sums all of its runs on this crystal, with any search of magnetic orders. A method with structure_from starts from that ground state, whose runs its time leaves out, and so does one with relaxed_again_from, which then relaxes the crystal by its own method. Runs on elements and free atoms, which many crystals share, are mostly left out too. Machines differ, so like runs' times can differ severalfold. K-points are counted before symmetry."], "caution": "Some of these results are doubtful; see the notes after them.", "calculated": {"the local density approximation": [{"method": "LDA", "program": "our DFT code", "notes": ["Its PAW files were made for PBE, and in tests two programs' LDA formation energies typically differed by 0.01 eV per atom, and by 0.02 in oxides."], "values": {"formation energy": -0.422}, "volume_above_measured_percent": -6.3, "vCPU_hours": 6.1, "longest_run": "Our DFT code, LDA relaxation (72 atoms, 12 k-points, 15 steps): 5.2 min on 16 vCPUs (AMD EPYC)"}], "GGAs": [{"method": "AM05", "program": "VASP 6.6.1", "caution": "Some of these results are doubtful; see the notes after them.", "values": {"formation energy": -0.454}, "volume_above_measured_percent": 5.5}, {"method": "BLYP", "program": "our DFT code", "caution": "Some of these results are doubtful; see the notes after them.", "values": {"formation energy": -0.485}, "volume_above_measured_percent": 36.3, "vCPU_hours": 6.7, "longest_run": "Our DFT code, BLYP relaxation (72 atoms, 6 k-points, 24 steps): 8.3 min on 16 vCPUs (Intel Xeon)"}, {"method": "PBE", "program": "VASP 6.6.1", "caution": "Some of these results are doubtful; see the notes after them.", "values": {"formation energy": -0.469}, "volume_above_measured_percent": 11.8}, {"method": "PBE", "program": "our DFT code", "caution": "Some of these results are doubtful; see the notes after them.", "values": {"formation energy": -0.47}, "volume_above_measured_percent": 12.1, "vCPU_hours": 4.4, "longest_run": "Our DFT code, PBE relaxation (72 atoms, 6 k-points, 16 steps): 4.3 min on 16 vCPUs (Intel Xeon)"}, {"method": "PBEsol", "program": "our DFT code", "values": {"formation energy": -0.442}, "volume_above_measured_percent": -1.3, "vCPU_hours": 5.9, "longest_run": "Our DFT code, PBEsol single point (72 atoms, 32 k-points): 4.1 min on 16 vCPUs (AMD EPYC)"}, {"method": "PBEsol", "program": "VASP 6.6.1", "values": {"formation energy": -0.44}, "volume_above_measured_percent": -1.3}, {"method": "revPBE", "program": "our DFT code", "caution": "Some of these results are doubtful; see the notes after them.", "values": {"formation energy": -0.455}, "volume_above_measured_percent": 56.0, "vCPU_hours": 7.7, "longest_run": "Our DFT code, revPBE relaxation, unconverged (72 atoms, 6 k-points, 30 steps): 11 min on 16 vCPUs (AMD EPYC)"}, {"method": "RPBE", "program": "our DFT code", "caution": "Some of these results are doubtful; see the notes after them.", "values": {"formation energy": -0.456}, "volume_above_measured_percent": 50.9, "vCPU_hours": 4.9, "longest_run": "Our DFT code, RPBE relaxation (72 atoms, 6 k-points, 18 steps): 4.0 min on 16 vCPUs (AMD EPYC)"}], "GGAs with dispersion forces": [{"method": "BEEF-vdW", "program": "VASP 6.6.1", "values": {"formation energy": -0.465}, "volume_above_measured_percent": 13.7}, {"method": "optB86b-vdW", "program": "VASP 6.6.1", "values": {"formation energy": -0.449}, "volume_above_measured_percent": 1.1}, {"method": "optB88-vdW", "program": "VASP 6.6.1", "values": {"formation energy": -0.463}, "volume_above_measured_percent": 4.0}, {"method": "PBE+D3", "program": "our DFT code", "caution": "Some of these results are doubtful; see the notes after them.", "values": {"formation energy": -0.43}, "volume_above_measured_percent": 1.3, "vCPU_hours": 6.7, "longest_run": "Our DFT code, PBE+D3 single point with band energies (72 atoms, 12 k-points, bands at 47 k-points): 3.1 min on 16 vCPUs (Intel Xeon)"}, {"method": "rev-vdW-DF2", "program": "VASP 6.6.1", "values": {"formation energy": -0.449}, "volume_above_measured_percent": 1.6}, {"method": "revPBE+D3", "program": "our DFT code", "caution": "Some of these results are doubtful; see the notes after them.", "values": {"formation energy": -0.407}, "volume_above_measured_percent": 0.6, "vCPU_hours": 8.0, "longest_run": "Our DFT code, revPBE+D3 single point with band energies (72 atoms, 16 k-points, bands at 45 k-points): 4.8 min on 16 vCPUs (Intel Xeon)"}, {"method": "rVV10", "program": "VASP 6.6.1", "values": {"formation energy": -0.418}, "volume_above_measured_percent": 5.4}, {"method": "vdW-DF-cx", "program": "VASP 6.6.1", "values": {"formation energy": -0.439}, "volume_above_measured_percent": -1.4}, {"method": "vdW-DF2", "program": "VASP 6.6.1", "values": {"formation energy": -0.469}, "volume_above_measured_percent": 18.1}, {"method": "vdW-DF3-opt2", "program": "VASP 6.6.1", "values": {"formation energy": -0.445}, "volume_above_measured_percent": 0.5}], "meta-GGAs": [{"method": "LAK", "program": "VASP 6.6.1", "values": {"formation energy": -0.546}, "volume_above_measured_percent": 13.6}, {"method": "MS2", "program": "VASP 6.6.1", "values": {"formation energy": -0.46}, "volume_above_measured_percent": 3.4}, {"method": "revTPSS", "program": "VASP 6.6.1", "notes": ["In our tests this functional took one or more elements, which it isn't run on, to energies that seem too low by over 0.1 eV per atom. A compound could do the same."], "values": {"formation energy": -0.468}, "volume_above_measured_percent": 2.8}, {"method": "r²SCAN", "program": "our DFT code", "values": {"formation energy": -0.542, "cohesive energy": 3.51}, "volume_above_measured_percent": 6.3, "vCPU_hours": 6.3, "longest_run": "Our DFT code, r²SCAN single point with band energies (72 atoms, 6 k-points, bands at 56 k-points): 5.2 min on 16 vCPUs (Intel Xeon)"}, {"method": "r²SCAN", "program": "VASP 6.6.1", "values": {"formation energy": -0.544, "cohesive energy": 3.51}, "volume_above_measured_percent": 6.3}, {"method": "r²SCAN+D3", "program": "our DFT code", "caution": "Some of these results are doubtful; see the notes after them.", "values": {"formation energy": -0.527}, "volume_above_measured_percent": 2.3, "vCPU_hours": 5.9, "longest_run": "Our DFT code, r²SCAN+D3 single point with band energies (72 atoms, 6 k-points, bands at 37 k-points): 4.0 min on 16 vCPUs (Intel Xeon)"}, {"method": "r²SCAN+D4", "program": "our DFT code", "values": {"formation energy": -0.546}, "volume_above_measured_percent": 4.7, "vCPU_hours": 7.7, "longest_run": "Our DFT code, r²SCAN+D4 single point with band energies (72 atoms, 6 k-points, bands at 35 k-points): 6.9 min on 16 vCPUs (Intel Xeon)"}, {"method": "r²SCAN+rVV10", "program": "our DFT code", "values": {"formation energy": -0.528, "cohesive energy": 3.7}, "volume_above_measured_percent": 1.3, "vCPU_hours": 5.1, "longest_run": "Our DFT code, r²SCAN+rVV10 single point with band energies (72 atoms, 6 k-points, bands at 47 k-points): 4.3 min on 16 vCPUs (AMD EPYC)"}, {"method": "r²SCAN-L", "program": "VASP 6.6.1", "notes": ["In our tests this functional took one or more elements, which it isn't run on, to energies that seem too low by over 0.1 eV per atom. A compound could do the same."], "values": {"formation energy": -0.533}, "volume_above_measured_percent": 6.9}, {"method": "SCAN", "program": "VASP 6.6.1", "values": {"formation energy": -0.506}, "volume_above_measured_percent": 4.6}, {"method": "r²SCAN+rVV10, corrected for spin–orbit coupling", "program": "our DFT code", "structure_from": "r²SCAN+rVV10", "spin_orbit_shift_from": {"formation energy": "r²SCAN+rVV10+SOC in our DFT code"}, "values": {"formation energy": -0.503}, "vCPU_hours": 1.3, "longest_run": "Our DFT code, r²SCAN+rVV10+SOC single point with band energies (72 atoms, 4 k-points, bands at 13 k-points): 5.0 min on 16 vCPUs (AMD EPYC)"}, {"method": "r²SCAN, corrected for spin–orbit coupling", "program": "our DFT code", "structure_from": "r²SCAN", "spin_orbit_shift_from": {"formation energy": "r²SCAN+SOC in our DFT code"}, "values": {"formation energy": -0.517}, "vCPU_hours": 1.9, "longest_run": "Our DFT code, r²SCAN+SOC single point with band energies (72 atoms, 4 k-points, bands at 13 k-points): 7.2 min on 16 vCPUs (Intel Xeon)"}], "hybrid functionals": [{"method": "B3LYP", "program": "our DFT code", "caution": "Some of these results are doubtful; see the notes after them.", "values": {"formation energy": -0.558}, "volume_above_measured_percent": 27.9, "vCPU_hours": 12, "longest_run": "Our DFT code, B3LYP relaxation (72 atoms, 2 k-points, 14 steps): 8.0 min on 32 vCPUs (AMD EPYC)"}, {"method": "HSE06", "program": "our DFT code", "caution": "Some of these results are doubtful; see the notes after them.", "values": {"formation energy": -0.538}, "volume_above_measured_percent": 10.9, "vCPU_hours": 10, "longest_run": "Our DFT code, HSE06 relaxation (72 atoms, 2 k-points, 14 steps): 4.6 min on 32 vCPUs (AMD EPYC)"}, {"method": "HSE06+D3", "program": "our DFT code", "caution": "Some of these results are doubtful; see the notes after them.", "values": {"formation energy": -0.494}, "volume_above_measured_percent": -0.2, "vCPU_hours": 12, "longest_run": "Our DFT code, r²SCAN+rVV10 relaxation (72 atoms, 32 k-points, 11 steps): 6.6 min on 16 vCPUs (Intel Xeon)"}, {"method": "HSEsol", "program": "our DFT code", "values": {"formation energy": -0.531}, "volume_above_measured_percent": 0.9, "vCPU_hours": 185, "longest_run": "Our DFT code, HSEsol single point with band energies (72 atoms, 2 k-points, bands at 3 k-points): 3.2 h on 32 vCPUs (Intel Xeon)"}, {"method": "PBE0", "program": "our DFT code", "values": {"formation energy": -0.55}, "volume_above_measured_percent": 10.3, "vCPU_hours": 8.2, "longest_run": "Our DFT code, PBE0 relaxation (72 atoms, 2 k-points, 12 steps): 4.4 min on 32 vCPUs (AMD EPYC)"}, {"method": "r²SCAN0", "program": "our DFT code", "values": {"formation energy": -0.599}, "volume_above_measured_percent": 6.9, "vCPU_hours": 14, "longest_run": "Our DFT code, r²SCAN0 single point with band energies (72 atoms, 2 k-points, bands at 3 k-points): 7.8 min on 32 vCPUs (Intel Xeon)"}, {"method": "r²SCANh", "program": "our DFT code", "values": {"formation energy": -0.566}, "volume_above_measured_percent": 6.6, "vCPU_hours": 10, "longest_run": "Our DFT code, r²SCANh relaxation (72 atoms, 2 k-points, 11 steps): 4.9 min on 32 vCPUs (Intel Xeon)"}, {"method": "HSE06, corrected for spin–orbit coupling", "program": "our DFT code", "structure_from": "HSE06", "spin_orbit_shift_from": {"formation energy": "r²SCAN+SOC in our DFT code"}, "caution": "Some of these results are doubtful; see the notes after them.", "values": {"formation energy": -0.513}, "vCPU_hours": 18, "longest_run": "Our DFT code, HSE06+SOC single point with band energies (72 atoms, 2 k-points, bands at 1 k-point): 30 min on 32 vCPUs (AMD EPYC)"}]}, "without_a_value": [{"methods": ["r²SCAN in ABINIT", "OFR2 in VASP"], "why": "It gave no result. The electrons did not reach self-consistency."}], "notes_on_the_results": {"notes_on_several_methods": [{"methods": ["AM05", "BLYP", "PBE", "revPBE", "RPBE", "B3LYP", "HSE06", "HSE06, corrected for spin–orbit coupling"], "note": "Its relaxation moved far from the starting structure, so its bonding may differ from the real crystal's."}, {"methods": ["PBE+D3", "revPBE+D3", "r²SCAN+D3", "HSE06+D3"], "note": "D3's coefficients change steeply with this crystal's size, which may have given it a false cell, energy, modulus or magnetic order."}]}}